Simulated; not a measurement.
{"step": "CHNH2* → NH2* + CH*", "face": "hexagonal MoSi₂(10-11)", "about": "Part of a network of reactions for the thermal atomic layer deposition of MoSi2 on itself. The slab was cut from the crystal at rev-vdW-DF2's lattice (a = 4.612, c = 6.600 Å), and is 6.8 Å thick, with its lowest 45% of atoms held and Si outermost. In rev-vdW-DF2 it had the lowest surface energy, by only 0.7%, of 24 endings of 6 low-index faces that aren't polar, each in its smallest cell, at chemical potentials midway between those of the film's equilibria with its two neighbouring solids. In rev-vdW-DF2's tests of this slab with Cl, CO and an adatom, a finer k-mesh than the energies' moved an energy of adsorption by up to 0.02 eV (1.5%), a wider cell (where the site was the same) by 0.02 eV (1.3%), and more held layers by 0.03 eV (2.0%), where the percentages are of those energies' mean size. The solid MoSi2 of a cycle's reactions is the usual form, against which this one's static energy is +0.028 eV an atom in rev-vdW-DF2. The film is taken to be this form of the crystal, though it may grow in another, or be amorphous.", "method": "Plane-wave PAW DFT in our DFT code. rev-vdW-DF2 made the structures and vibrations, from starts that learned potentials proposed, and r²SCAN+rVV10, optB88-vdW and RPBE are single points on those structures. optB88-vdW is close kin to rev-vdW-DF2, so their agreement shows little, and RPBE has no dispersion, so it binds large fragments too weakly. A star marks what is adsorbed. Each fragment is alone in its cell on a clean face, where a film that grows is crowded and rough. Energies are electronic, with no zero-point energy unless they say so. The slab is Mo18Si42, with its lowest 27 atoms held, in a cell of 1.07 nm² by 22.5 Å, with a dipole correction. Its k-mesh is 2×2 shifted for structures and 3×3 for energies, which are extrapolated from a Gaussian smearing of 0.2 eV. Each energy had a search for lower electronic states. rev-vdW-DF2's also tested for a magnet, and the other methods have spin only where it found one. Wavenumbers are with the slab held still, so by the reduced mass the stretch of a bond to one of its atoms is too low, by up to about half where that atom is much the lighter. Reactants and products are each at their lowest found, and apart, from runs that aren't among those timed here. Atoms count as bonded within 1.22 times the sum of their covalent radii plus 0.1 Å, and hollows of different stacking aren't told apart.", "search": "The learned potential PET-MAD began 18 scans and 40 guesses with the bonds half made, and refined the lowest, which it also tried at 24 other places. Another learned potential climbed from 32 copies of the lowest tops. DFT tried 3 of the lowest paths, and a lower one may exist. Moves between sites and conformers are taken to be faster than the step. One calculator jumped between all these structures, which is the likely cause of any warning on its trajectory's energy.", "known_errors": ["Against 15 barriers of small molecules on Ru, Rh, Ir and NiAl, derived from measurements (three are those of functionals that match molecular beams, one of them RPBE), the mean absolute error was 0.41 eV (46% of the mean size) in rev-vdW-DF2, 0.50 (55%) in r²SCAN+rVV10, 0.35 (39%) in optB88-vdW and 0.16 (18%) in RPBE. On average rev-vdW-DF2 put the 7 from the gas 0.56 eV (77%) too low, the 5 splittings on the surface 0.29 eV (31%) too low and the 3 recombinations 0.28 eV (22%) too high. In rev-vdW-DF2, 29 differences between them of over 0.2 eV (0.87 on average) were 58% off, and 86% had the right sign. So rev-vdW-DF2 missed our pass mark (0.2 eV and 25%, with differences under 50% off and 85% right in sign). RPBE met it. Trends between faces are barely tested. No measured case had a halogen, a precursor or a large ligand, or was on Mo or a silicide.", "A random 162 steps were searched again on PET-MAD alone, about three times as hard and from another seed. In rev-vdW-DF2 its top was over 0.1 eV lower (about 14% of a typical barrier) in 24, and that much higher in 11. Only 10 of the lower ones were converged saddles that lead to the products, and those were at most 0.5 eV lower.", "As a test of the program alone, VASP made r²SCAN+rVV10 single points on the same structures for 1099 steps of smaller fragments without spin. Its barriers differed from our DFT code's by a mean 0.004 eV (0.6% of their mean size), and by at most 0.03."], "outcome": "The top is a saddle that was converged on DFT's forces, with a negative curvature along its mode. DFT relaxations from its two sides gave the structures before and after it. Those could stop at 0.05 eV/Å, so either may be a shelf and no true minimum.", "top_above_the_reactants_eV": {"rev-vdW-DF2": 0.7, "r²SCAN+rVV10": 0.75, "optB88-vdW": 0.63, "RPBE": 0.75, "range": "0.12 eV, 17% of their mean size (0.12 eV without RPBE)"}, "reaction_energy_eV": {"rev-vdW-DF2": -1.11, "r²SCAN+rVV10": -1.32, "optB88-vdW": -1.13, "RPBE": -1.02, "range": "0.30 eV, 26% of their mean size (0.21 eV without RPBE)", "signs": "agree"}, "rates": {"about": "By transition-state theory, at kT/h over the highest in free energy of the top and the two sides, with no tunnelling, diffusion or count of equivalent paths. Where two fragments meet, a constant is per site, and is to be multiplied by both coverages. The adsorbate's atoms vibrate harmonically on a rigid slab, with imaginary modes and those under 50 cm⁻¹ raised to that, which understates the entropy of what is loosely bound.", "°C": [200, 300, 400], "forward": {"rev-vdW-DF2_zero_point_change_to_the_top_eV": -0.11, "rev-vdW-DF2_prefactor_over_the_top_at_300_°C_per_s": "1.1e+13", "log10_rate_constant_per_s": {"rev-vdW-DF2": [6.6, 7.8, 8.6], "r²SCAN+rVV10": [6.1, 7.4, 8.3], "optB88-vdW": [7.4, 8.4, 9.2], "RPBE": [6.1, 7.4, 8.3], "range": [1.3, 1.0, 0.9], "range_without_RPBE": [1.3, 1.0, 0.9]}}, "backward": {"rev-vdW-DF2_zero_point_change_to_the_top_eV": -0.04, "rev-vdW-DF2_prefactor_over_the_top_at_300_°C_per_s": "9.0e+12", "log10_rate_constant_per_s": {"rev-vdW-DF2": [-6.0, -2.7, -0.3], "r²SCAN+rVV10": [-8.7, -4.9, -2.2], "optB88-vdW": [-5.4, -2.1, 0.1], "RPBE": [-5.5, -2.2, 0.0], "range": [3.3, 2.8, 2.3], "range_without_RPBE": [3.3, 2.8, 2.3]}}}, "in_rev-vdW-DF2": {"apart": {"CHNH2*": "C to 1 Mo and 1 Si; N to 1 Si", "CH*": "C to 1 Mo and 3 Si", "NH2*": "N to 1 Mo and 1 Si"}, "along_the_path": {"before": {"eV_against_the_top_on_the_structures_mesh": -0.58, "parting_C1–N3_Å": 1.53, "bonded": "C to 1 Mo and 1 Si; N to 1 Si"}, "top": {"eV_against_the_top_on_the_structures_mesh": 0.0, "parting_C1–N3_Å": 2.16, "bonded": "C to 1 Mo and 1 Si; N to 1 Si"}, "after": {"eV_against_the_top_on_the_structures_mesh": -0.37, "parting_C1–N3_Å": 3.07, "bonded": "C to 1 Mo and 1 Si; N to 1 Si"}}, "at_the_top": {"bonds_to_the_slab_Å": {"C1–Si(s)": [1.88], "C1–Mo(s)": [2.15], "N3–Si(s)": [1.83]}, "own_bonds_Å": {"C1–H2": 1.1, "N3–H4": 1.03, "N3–H5": 1.03}, "bader_charge_e": -1.42, "bader_charges_e": {"C1": -0.93, "H2": 0.06, "N3": -1.29, "H4": 0.37, "H5": 0.37}, "work_function_eV": {"clean": 5.07, "with_it": 4.45}, "d_band_centre_of_the_bonded_atoms_when_clean_eV": -0.1, "largest_move_of_a_slab_atom_Å": 0.52, "wavenumbers_cm-1": "373i 209 251 413 509 526 586 768 801 836 888 1491 3041 3298 3403", "structure_Å": "C1 0.00 0.00 0.62; H2 0.27 0.23 1.65; N3 0.47 -2.07 1.02; H4 -0.12 -2.26 1.84; H5 1.46 -2.09 1.30; Mo(s) 0.81 0.97 -1.13; Si(s) -1.75 -0.44 0.09; Si(s) 0.02 -2.98 -0.50"}}, "run_times": ["a search for a fragment's poses with the learned potential PET-MAD (65 atoms): 173 s on 16 vCPUs (Intel Xeon).", "a search for a step's saddles with the learned potential PET-MAD (65 atoms): 599 s on 16 vCPUs (AMD EPYC).", "rev-vdW-DF2 search for a saddle and its ends in our DFT code, with the learned potential PET-MAD choosing the steps, 2 runs (65 atoms): 168 to 1,532 s each on 16 vCPUs (AMD EPYC, Intel Xeon).", "rev-vdW-DF2 relaxation of a slab in our DFT code (60 atoms): 35 s on 16 vCPUs (Intel Xeon).", "rev-vdW-DF2 single point on a slab in our DFT code, with a search for lower electronic states, 3 runs (60 to 65 atoms): 17 to 202 s each on 16 vCPUs (AMD EPYC).", "r²SCAN+rVV10 single point on a slab in our DFT code, with a search for lower electronic states, 2 runs (60 to 65 atoms): 61 to 218 s each on 16 vCPUs (AMD EPYC).", "optB88-vdW single point on a slab in our DFT code, with a search for lower electronic states, 2 runs (60 to 65 atoms): 31 to 101 s each on 16 vCPUs (AMD EPYC, Intel Xeon).", "RPBE single point on a slab in our DFT code, with a search for lower electronic states, 2 runs (60 to 65 atoms): 19 to 34 s each on 16 vCPUs (AMD EPYC, Intel Xeon).", "searches for saddles and their ends with a learned potential, and not DFT (65 atoms): 13 s on one shared H100.", "rev-vdW-DF2 force constants of an adsorbate by finite differences in our DFT code (65 atoms): 475 s on 16 vCPUs (AMD EPYC)."]}